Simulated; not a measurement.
{"formula": "Pb2(SeO4)F2", "space_group": "C2/c", "property": "spin–orbit splittings at the band edges", "method": {"name": "r²SCAN with spin–orbit coupling", "program": "dft", "known_error": "In our tests on 11 semiconductors with no atom heavier than tellurium, r²SCAN's split-off energies were typically 5% under the measured ones (in Carrier and Wei, arXiv:cond-mat/0403409), while its gaps are usually too narrow, and its spin splittings have had only one test against measurement (Sakano et al., arXiv:1205.3005)."}, "notes": ["The bands, and so the gap, were made self-consistent with spin–orbit coupling, with no atom moved.", "The crystal has an inversion, which with time reversal keeps every level twofold, so no band's spins are split.", "Coordinates of k are in the reciprocal axes of the conventional cell.", "The remaining notes are on the crystal's structure and ground state.", "The gap in r²SCAN is typically 20 to 30% too narrow, by our tests.", "With spin–orbit coupling a gap in r²SCAN is usually too narrow, so it needn't be nearer the real one than the gap without."], "values": {"r²SCAN_gap_without_the_coupling_eV": 3.72, "r²SCAN_gap_with_the_coupling_eV": 3.5, "valence_top_at": "zone-boundary point k = (0.5, 0.5, 0)", "conduction_bottom_at": "zone-boundary point k = (1, 0, 0)", "valence_spin_splitting_meV": 0, "valence_spin_splitting_coefficient_α_eV_Å": 0, "conduction_spin_splitting_meV": 0, "conduction_spin_splitting_coefficient_α_eV_Å": 0}, "structure": {"cell": {"a": 14.172, "b": 4.613, "c": 8.825, "beta": 108.74}, "sites": [["Pb", "8f", 0.1606, 0.0108, 0.0781], ["Se", "4e", 0, 0.4592, 0.25], ["O", "8f", 0.0072, 0.2448, 0.4043], ["O", "8f", 0.1016, 0.3431, 0.7922], ["F", "8f", 0.2472, 0.4508, 0.6198]], "relaxed_in": "r²SCAN", "starting_structure": "a calculated one from the Open Quantum Materials Database"}, "ground_state": {"method": "r²SCAN", "program": "dft", "energy_above_hull_meV_per_atom": 0, "magnetic_order": "none"}, "notes_on_the_results": {"notes": ["Without the coupling, neither edge is a threefold level that lies clear of the other bands, so no split-off energy is given."]}, "run_times": {"this_property": ["r²SCAN+SOC single point with band energies (18 atoms, 36 k-points, with a search for the band edges over many further k-points): 14 s on 16 vCPUs (AMD EPYC)."]}}